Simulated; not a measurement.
{"formula": "PbZrO3", "space_group": "Pbam", "property": "barrier to an ion's migration", "of": {"ion": "Pb", "charge": 2, "mechanism": "vacancy", "path": "the easiest"}, "method": {"name": "r²SCAN in a supercell, on paths from nudged elastic bands in the learned potential PET-MAD", "program": "The DFT code, with UPET 0.3.1 and ASE 3.30 for the paths", "known_error": "For doubly charged ions in crystals without moments we have compared only four barriers with measurements, which plain r²SCAN missed by 0.1 to 0.3 eV, three of them too low; the highest of those barriers is about 2.7 eV."}, "notes": ["The barrier is the least energy, above the lowest form of one isolated vacancy, at which the hops that were found join into an endless path. The energy to make the vacancy, its binding to other defects, and zero-point motion are left out.", "The supercell has 80 atoms and repeats every 10.1 Å, with the crystal's lattice held. The vacancy is made by removing Pb²⁺, against a uniform background charge, so no polaron goes with it.", "The potential's own values and the size corrections come from structures that the learned potential PET-MAD relaxed and DFT didn't. The potential was trained on r²SCAN, and has no notion of charge.", "Each energy has its own size correction, for the strain between the defect and its periodic copies, which the potential finds in a cell of 320 atoms. By a sum over point charges, the charge's interaction with its copies makes the barrier too high by about 1.1 eV divided by the static permittivity, which wasn't calculated.", "An element's sites are numbered in the order in which the structure lists them.", "Fixed settings of the search for hops, unless a run says otherwise: BFGS relaxes the defect's forms to 0.015 eV/Å or for 150 steps, whichever comes first. A band starts with 5 to 9 images between its ends, and has springs of 1 eV/Å² and the improved tangent. FIRE moves it to 0.3 eV/Å or for 25 steps, and then, with its top image climbing and looser limits for the others, to 0.04 eV/Å or for 80 steps. A band that passes a resting place is split there. A top image that hasn't settled is then moved on its own, by BFGS. A hop is given up if its ends relax to other places, if over 0.12 eV/Å is left on its top image, or if an atom jumps over 2.2 Å between images. In a larger cell BFGS relaxes each form and saddle to 0.01 eV/Å or for 110 steps, with a saddle kept from moving along its band. Any band still running 120 minutes into the search is stopped, and so is any relaxation at 180 minutes.", "Fixed settings of DFT's correction of a hop: it takes up to 10 quasi-Newton steps, which start from the potential's force constants and move no atom over 0.2 Å. They end once the next is predicted to change the energy by under 0.02 eV, or 0.06 after the last that is allowed, and that change is added. A saddle whose first forces reach 0.15 eV/Å (rms) is also tested by a step off it, if any step is left.", "The values leave out spin–orbit coupling.", "The remaining notes are on the crystal's structure and ground state.", "The gap in r²SCAN is typically 20 to 30% too narrow, by our tests.", "With spin–orbit coupling a gap in r²SCAN is usually too narrow, so it needn't be nearer the real one than the gap without."], "caution": "Some of these results are doubtful; see the notes after them.", "values": {"barrier_eV": 2.86, "path_crosses_the_crystal": "along c", "hops_calculated_in_DFT": [{"between": "Pb2 and Pb1", "length_Å": 4.11, "direction": "along c", "saddle_above_the_lowest_form_eV": 2.86}, {"between": "Pb2 and Pb2", "length_Å": 4.19, "direction": "along ⟨210⟩", "saddle_above_the_lowest_form_eV": 3.02}, {"between": "Pb1 and Pb1", "length_Å": 4.1, "direction": "along ⟨210⟩", "saddle_above_the_lowest_form_eV": 3.06}], "energy_above_the_lowest_form_eV": {"Pb2": 0.0, "Pb1": 0.05}, "neighbours_of_the_moving_ion": {"at_the_limiting_saddle": "4 O at 2.31 to 2.45 Å and 4 Zr at 3.10 to 3.16 Å", "nearest_other_atom_there": "O at 3.25 Å", "nearest_O_there_had_they_not_moved": "1.80 to 2.34 Å", "nearest_O_when_it_is_on_its_lattice_site": "4 at 2.41 to 2.69 Å"}, "size_correction_in_the_barrier_eV": 0.01, "by_the_learned_potential_alone": {"barrier_eV": 2.85, "energies_along_the_limiting_hop_without_size_correction_eV": [0.0, 0.24, 0.76, 1.91, 2.84, 1.95, 0.84, 0.29, 0.09], "limiting_hop_bows_by_Å": 0.3}}, "structure": {"cell": {"a": 5.917, "b": 11.825, "c": 8.221}, "sites": [["Pb", "4g", 0.2027, 0.1302, 0], ["Pb", "4h", 0.1936, 0.1243, 0.5], ["Zr", "8i", 0.2397, 0.3762, 0.2504], ["O", "4e", 0, 0, 0.2964], ["O", "4f", 0, 0.5, 0.269], ["O", "4g", 0.1987, 0.9031, 0], ["O", "4h", 0.2233, 0.8444, 0.5], ["O", "8i", 0.0328, 0.2383, 0.2205]], "relaxed_in": "r²SCAN", "starting_structure": "a measured one from the Crystallography Open Database"}, "ground_state": {"method": "r²SCAN", "program": "dft", "energy_above_hull_meV_per_atom": 34, "magnetic_order": "none"}, "notes_on_the_results": {"notes": ["As the potential relaxes it, without DFT, the vacancy is lowest at Pb2. It is 0.04 eV higher at Pb1.", "On the potential's vacancy and saddle, r²SCAN found forces of 0.12 eV/Å (rms). Relaxing them in r²SCAN moved atoms by up to 0.12 Å. That took 1 step for the vacancy and 2 steps for the saddle.", "Joining hops into one network in all three directions takes 3.02 eV, by a calculation that rests partly on structures which only the potential relaxed.", "In the supercell the potential has 2.84 eV for the saddle that limits its own easiest path, and on the same structures, with no atom moved, a second potential, PET-OMat, has 2.67 eV.", "The search follows a limited number of forms and hops, and can miss a lower path. Of 14 candidate hops, 7 were followed to a saddle.", "The remaining notes are on the crystal's structure and ground state.", "The ground state's band edges weren't searched for again with spin–orbit coupling, so its gap with that may be too wide."]}, "run_times": {"this_property": ["The learned potential PET-MAD, relaxations and nudged elastic bands for a vacancy's hops (79 atoms, at least 7 paths, minima and saddles relaxed again with 319 atoms): 8.2 min on 16 vCPUs (Intel Xeon).", "The learned potential PET-MAD, finite-difference Hessian to precondition DFT's steps, 5 runs (79 atoms): 62 to 68 s each on 4 vCPUs, summing to 5.4 min.", "r²SCAN single point, 14 runs (79 atoms, 1 k-point, charged cell): 19 to 32 s each on 4 vCPUs (AMD EPYC), summing to 6.2 min.", "Together these used 3.0 vCPU-hours."]}}